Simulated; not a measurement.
{"film": "amorphous In–Zn oxide (In:Zn = 1:2)", "defect": "one N in place of an O", "series": "N atoms in place of O in amorphous In–Zn oxide (In:Zn = 1:2), from site to site", "method": "Plane-wave PAW DFT in our DFT code, at the one k-point (¼, ¼, ¼) and at the film's own fixed lattice. r²SCAN found the structures, with the middle of a smooth cutoff at 330 eV in the searches and then at 540 eV. HSE06, DD-PBE0 and HISS are single points at those structures, at 510 eV. DD-PBE0 has 1/ε∞ = 0.249 of exact exchange, by the film's calculated ε∞, and HISS is a double range-separated hybrid. An even number of electrons was relaxed without spin, and then tested for a lower magnetic state in r²SCAN, but not in the hybrids. \"HSE06, relaxed\" is no single point, but has each structure converged again in HSE06. At each charge DFT relaxed starting structures about the site. Where a first round of those gave a form of the wanted sort, with an even number of electrons, a learned potential proposed more. The lowest form of that sort was taken, which needn't be the lowest in the cell. Where hops were searched, it then settled, step by step, into any lower minimum that it reaches with its charge kept, either over less than 0.2 eV or, if that minimum is no hop away, by a way no higher than its lowest hop. The film wasn't annealed about it. At −1 it's the ion N³⁻ at the chosen O's site, or within 2.5 Å of it. At 0 that N has one hole, and at +1 it's bonded to a neighbouring O, wherever the two then lie. A lone N with two holes, or one that is bonded to several O, wasn't searched. A single hole counts as trapped if two atoms have at least 0.45 of its spin in r²SCAN, by Hirshfeld's moments. r²SCAN tends to spread a hole, and to distort the film too little about it. It may find none where a hybrid would, and the hybrids' single points may bind one too weakly. That, or a missed form, would make the correlation energy U too low. A formation energy has the Fermi level at the same method's conduction edge, counts N from ½N₂ and O from ½O₂ at rest, and has Kumagai and Oba's correction for a charge's images. A level (q/q′) is the Fermi level at which those charges' lowest forms tie. Unless they say otherwise, levels are counted from the same method's conduction edge in the perfect cell, with its atoms at rest, so a positive one is in the band. The valence edge is that cell's highest filled level, and a level under it means that the holes would rather be in the band. Two charges' forms may lie at different places, and what is calculated from both then includes the energy of that move. The edges are from a 2×2×2 mesh through Γ. Electrons that spread over more than a quarter of the atoms are the band's, and give no value. Atoms' charges and spins, lengths and harmonic wavenumbers are r²SCAN's, the last with all but the defect's own atoms held. A free energy adds the ideal gases, those atoms' modes and an O₂'s spin states, less the chosen O's three modes for each O of the film that those atoms include or replace, and no other change in the film's vibrations or edges. To see whether the glass itself had relaxed, each of r²SCAN's forms was undone and relaxed, which can miss a gain. A form one hop away wasn't, and may include one. It's the end of a hop that was recorded, and others may end lower. In, Ga and Zn count as bonded to O, F or N within 2.65, 2.35 and 2.5 Å, and to Cl within 0.35 more. Two anions are bonded within 2.1 Å, or 2.3 with Cl. A metal's count of O leaves out an added O₂. Its bond to O is broken or made if it passes that length by 0.15 Å on both sides. Coordinates are in Å from the middle of the defect's anions, or from the O that has most of a lone hole, as are a form's distances to the chosen site and to other forms. The film's change leaves out any atom that is added or taken out, with its bonds.", "film's_making": "The film is modelled by 7 cubic, periodic and stoichiometric cells of 156 atoms, with no surface and no hydrogen of their own. A learned potential cooled each from a melt, at 10 K/ps from 1,900 to 700 K, at no pressure. 1 more of this film's cells was dropped for beginning to crystallise. r²SCAN relaxed the cells to zero pressure, though a cube keeps a shear stress of about 1 GPa, and aged them: it put a vacancy (neutral, and +2) or a proton at each O, or a hydride beside each metal atom, relaxed, undid that and relaxed again, and kept any form that was over 0.04 eV lower with no O–O or metal–metal bond. A wider search can still find lower ones. A sputtered or ALD film isn't made so, and its structure may differ.", "known_errors": "At 30 sites of ten such defects in three compositions, r²SCAN's search was repeated with up to twice the starts and other random shakes. Of their 55 forms, 51 kept their energy within 0.05 eV. The other four differed by 0.3 to 0.5 eV (20 to 35% of r²SCAN's mean gap), two each way, so a search can miss a lower form. In cells four times as large, relaxed again in r²SCAN at the lower cutoff and with no new search, 55 formation energies moved by 0.13 eV, and 39 levels by 0.12 (root mean squares; both about 9% of that gap). Those of charged added O, of two holes and of two trapped electrons moved by up to 0.5. At the same structures, 16 r²SCAN levels differed in VASP by 0.04 eV, and 47 formation energies by 0.08 (root mean squares; 3 and 6% of that gap). From each method's conduction edge, 27 two-electron levels of added O, and of N, F or Cl in an O's place, lay on average 0.60 eV higher in r²SCAN than in the RPA with G₀W₀'s edge, and 0.42 higher in HSE06 (20 and 14% of G₀W₀'s gap). DD-PBE0's and HISS's differed from the RPA's by 2 and 4% of it (root mean squares).", "lab_check": "No energy or level of this defect in an amorphous film was compared with a measurement, so those and their trends with composition are unchecked. In crystals, the enthalpies of making Zn₃N₂, GaN and InN from their metals' oxides and N₂, with O₂ given off, were compared with measured ones, at 298 K and with r²SCAN's harmonic modes. HSE06's were 8% too low (0.39 eV for each N; a root mean square), which misses our bar of 0.2 eV, DD-PBE0's 8%, r²SCAN's 6% and HISS's 3%. HSE06's changes between metals were off by 22% of the measured changes, within our bar of 50%. In crystalline ZnO, the (0/−1) level's depth under the conduction edge was compared with a measured optical threshold. HSE06's was 45% too shallow (0.95 eV), which misses our bar of 0.3 eV, r²SCAN's 72%, DD-PBE0's 30% and HISS's 27%, though a threshold can overstate a level's depth. There HSE06 puts most of the neutral form's hole on N, as is observed. The level's change between oxides is unchecked. HSE06's gap of amorphous InGaZnO₄ is 21% under measured ones, and DD-PBE0's and HISS's are 8 to 9% over.", "cell": {"atoms": "In24 Zn48 O84", "side_Å": 12.44, "film's_density_g/cm³": 6.17}, "site": "cell 7, site 140 (In2Zn2), an O that was chosen at random, apart from its cell's others", "that_O_in_the_perfect_film": {"its_metals_(and_how_many_O_each_has)": "Zn at 1.95 Å (4 O), Zn at 1.98 Å (4 O), In at 2.17 Å (6 O), In at 2.28 Å (6 O)", "Bader_charge_e": -1.3, "electron's_potential_energy_over_the_mean_at_O_eV": 0.41, "atoms_within_3.5_Å_of_it_xyz": "O 0.00 0.00 0.00; Zn -1.44 1.28 0.29; Zn 1.82 0.75 -0.26; In 0.66 -1.17 1.70; In -0.40 -0.33 -2.22; O 1.32 0.92 -2.10; O -1.08 -2.26 1.18; O 2.72 -0.34 1.00; O -1.45 1.71 -1.88; O -2.83 0.11 0.89; Zn 0.23 2.54 -1.59; O -0.44 0.20 3.04; O 1.41 2.76 0.12; O 0.65 -2.24 -2.06; Zn -0.10 -3.13 -0.40; Zn -2.64 -1.77 0.01; O -2.24 -1.38 -1.94; O -1.32 2.73 1.61; O 1.53 -3.01 0.82"}, "cell's_gap_eV": {"r²SCAN": 0.93, "HSE06": 2.03, "DD-PBE0": 2.71, "HISS": 2.93, "HSE06, relaxed": 2.07}, "calculated_static_permittivity_in_the_correction": 14.1, "charges": [{"charge": "+1", "starting_structures": "33", "it_is": "N bonded to an O", "bonds": ["O–N at 1.547 Å"], "its_anions": [{"atom": "O", "its_metals_(and_how_many_O_each_has)": "Zn at 2.08 Å (5 O), Zn at 2.10 Å (4 O), In at 2.14 Å (5 O)", "Bader_charge_e": -0.9}, {"atom": "N", "its_metals_(and_how_many_O_each_has)": "Zn at 1.98 Å (3 O), Zn at 2.06 Å (3 O), In at 2.23 Å (5 O), In at 2.43 Å (5 O)", "Bader_charge_e": -0.94}], "from_the_chosen_site_Å": 1.01, "film's_change": {"furthest_move": "O by 1.04 Å", "move_over_0.5_Å": "1 O", "bonds_broken": "1 Zn–O"}, "atoms_within_3.5_Å_xyz": "O -0.28 -0.65 0.31; N 0.28 0.65 -0.31; In 1.36 -0.30 1.65; Zn -1.00 2.11 0.03; Zn -2.24 -0.87 -0.34; Zn 0.54 -2.26 -0.75; In 0.01 0.51 -2.53; Zn 2.16 1.48 -0.47; O -2.42 0.96 0.65; O 0.08 1.01 2.81; O -1.86 -0.56 -2.29; O 1.98 -2.17 0.68; O 1.16 -1.39 -2.41; O -1.42 -2.83 -0.85; Zn -1.92 0.81 2.54; O 3.21 0.48 0.78; O 1.76 1.76 -2.31", "its_own_atoms'_wavenumbers_cm⁻¹": [756, 555, 479, 443, 372, 271], "highest_filled_Kohn–Sham_level,_where_it's_over_the_valence_edge_and_lies_at_the_defect,_from_the_conduction_edge_eV": {"r²SCAN": -0.63, "HSE06": -1.61, "DD-PBE0": -2.3, "HISS": -2.48, "HSE06, relaxed": -1.49}, "formation_energy_eV": {"r²SCAN": 5.24, "HSE06": 5.37, "DD-PBE0": 5.68, "HISS": 6.01, "HSE06, relaxed": 5.38}, "of_which_the_images'_correction_in_r²SCAN_eV": 0.12, "to_add_for_a_free_energy_eV": {"against": "1 bar of N₂ and 0.2 bar of O₂"}}, {"charge": "0", "starting_structures": "8, of which 1 shared their charge with a band, or had no bond to hold it", "its_anions": [{"atom": "N", "its_metals_(and_how_many_O_each_has)": "Zn at 1.89 Å (2 O), Zn at 2.06 Å (3 O), In at 2.22 Å (5 O), In at 2.26 Å (5 O)", "Bader_charge_e": -1.22, "spin": 0.62}], "atoms_with_at_least_0.1_of_the_hole's_spin": [{"atom": "N", "its_metals_(and_how_many_O_each_has)": "Zn at 1.89 Å (2 O), Zn at 2.06 Å (3 O), In at 2.22 Å (5 O), In at 2.26 Å (5 O)", "Bader_charge_e": -1.22, "spin": 0.62, "is_the_defect's_own_atom": true}], "from_the_chosen_site_Å": 0.11, "film's_change": {"furthest_move": "Zn by 0.40 Å", "bonds_broken": "1 Zn–O", "bonds_made": "1 In–O"}, "atoms_within_3.5_Å_xyz": "N 0.00 0.00 0.00; Zn -1.24 1.24 0.71; Zn 1.90 0.78 -0.19; In 0.74 -1.11 1.78; In -0.39 -0.30 -2.21; O 1.37 0.96 -1.98; O -1.04 -2.14 1.22; Zn 0.17 2.54 -1.49; O -2.80 0.17 1.01; O 2.80 -0.28 1.07; O -1.40 1.70 -2.13; Zn -0.07 -3.05 -0.35; O 0.68 -2.21 -2.02; O 1.39 2.78 0.20; Zn -2.63 -1.68 0.06; O -0.43 0.29 3.08; O -2.24 -1.35 -1.90; O 1.57 -2.95 0.89", "formation_energy_eV": {"r²SCAN": 4.61, "HSE06": 4.77, "DD-PBE0": 4.78, "HISS": 4.9, "HSE06, relaxed": 4.77}}, {"charge": "−1", "starting_structures": "25", "it_is": "a nitride ion", "its_anions": [{"atom": "N", "its_metals_(and_how_many_O_each_has)": "Zn at 1.87 Å (2 O), Zn at 1.95 Å (3 O), In at 2.13 Å (5 O), In at 2.20 Å (5 O)", "Bader_charge_e": -1.53}], "from_the_chosen_site_Å": 0.08, "film's_change": {"furthest_move": "Zn by 0.46 Å", "bonds_broken": "1 Zn–O", "bonds_made": "1 In–O"}, "atoms_within_3.5_Å_xyz": "N 0.00 0.00 0.00; Zn -1.25 1.19 0.72; Zn 1.78 0.75 -0.22; In 0.60 -1.14 1.70; In -0.37 -0.30 -2.15; O 1.38 1.02 -2.09; O -1.14 -2.28 1.24; Zn 0.13 2.49 -1.51; O 2.81 -0.28 1.00; O -2.86 0.15 1.01; Zn -0.14 -3.07 -0.37; O 0.65 -2.25 -2.04; O -1.45 1.67 -2.18; Zn -2.63 -1.67 0.05; O -0.53 0.28 3.09; O 1.34 2.85 0.17; O -2.26 -1.38 -1.93; O 1.52 -2.98 0.85", "its_own_atoms'_wavenumbers_cm⁻¹": [655, 577, 468], "highest_filled_Kohn–Sham_level,_where_it's_over_the_valence_edge_and_lies_at_the_defect,_from_the_conduction_edge_eV": {"r²SCAN": 0.1, "HSE06": -0.78, "DD-PBE0": -1.45, "HISS": -1.52, "HSE06, relaxed": -0.87}, "formation_energy_eV": {"r²SCAN": 4.82, "HSE06": 4.64, "DD-PBE0": 4.35, "HISS": 4.44, "HSE06, relaxed": 4.6}, "of_which_the_images'_correction_in_r²SCAN_eV": 0.1, "to_add_for_a_free_energy_eV": {"against": "1 bar of N₂ and 0.2 bar of O₂", "100 °C": -0.05}}], "between_the_charges'_forms_in_r²SCAN_Å": {"+1 and 0": 1.0, "+1 and −1": 1.0, "0 and −1": 0.1}, "levels_from_the_conduction_edge_eV": {"(+1/−1)": {"r²SCAN": -0.21, "HSE06": -0.37, "DD-PBE0": -0.67, "HISS": -0.78, "HSE06, relaxed": -0.39}, "(+1/0)": {"r²SCAN": -0.63, "HSE06": -0.6, "DD-PBE0": -0.9, "HISS": -1.11, "HSE06, relaxed": -0.6}, "(0/−1)": {"r²SCAN": 0.21, "HSE06": -0.14, "DD-PBE0": -0.43, "HISS": -0.46, "HSE06, relaxed": -0.17}}, "those_levels_over_the_valence_edge_eV": {"(+1/−1)": {"r²SCAN": 0.72, "HSE06": 1.66, "DD-PBE0": 2.04, "HISS": 2.15, "HSE06, relaxed": 1.69}, "(+1/0)": {"r²SCAN": 0.3, "HSE06": 1.43, "DD-PBE0": 1.81, "HISS": 1.82, "HSE06, relaxed": 1.47}, "(0/−1)": {"r²SCAN": 1.14, "HSE06": 1.89, "DD-PBE0": 2.27, "HISS": 2.47, "HSE06, relaxed": 1.9}}, "correlation_energy_U,_the_second_electron's_level_less_the_first's_eV": {"r²SCAN": 0.84, "HSE06": 0.46, "DD-PBE0": 0.47, "HISS": 0.65, "HSE06, relaxed": 0.44}, "stablest_of_these_charges_at_the_conduction_edge,_before_any_hop": {"r²SCAN": "0", "HSE06": "−1", "DD-PBE0": "−1", "HISS": "−1", "HSE06, relaxed": "−1"}, "those_methods_agree_on_it": false, "formation_energy_of_this_site's_bare_vacancy,_before_any_settling_elsewhere,_by_charge_eV": {"+2": {"r²SCAN": 1.15, "HSE06": 1.19, "DD-PBE0": 1.8, "HISS": 2.07, "HSE06, relaxed": 1.23}, "0": {"r²SCAN": 3.34, "HSE06": 3.13, "DD-PBE0": 3.15, "HISS": 3.53, "HSE06, relaxed": 3.13}}, "energy_of_filling_it_from_½N₂,_with_electrons_at_the_conduction_edge_eV": {"from charge 0 to −1": {"r²SCAN": 1.48, "HSE06": 1.5, "DD-PBE0": 1.2, "HISS": 0.91, "HSE06, relaxed": 1.47}, "from charge +2 to −1": {"r²SCAN": 3.67, "HSE06": 3.45, "DD-PBE0": 2.55, "HISS": 2.38, "HSE06, relaxed": 3.38}}, "notes": ["At charge −1, in r²SCAN, the highest filled level lies over the conduction edge or within 0.3 eV of it, so in a larger cell the band may take its electrons."], "note_on_the_runs": "A run of rough relaxations has up to four, with the time of all and the steps of the longest.", "run_times": ["rough r²SCAN relaxations of a search, in our DFT code, 27 runs (156 atoms): 86 to 592 s each on 4 vCPUs (AMD EPYC, Intel Xeon).", "relaxations with a learned potential, and not DFT, 2 runs (156 atoms): 6 s each on one shared H100.", "r²SCAN relaxation and single point, in our DFT code, 3 runs (156 atoms): 152 to 461 s each on 8 vCPUs (AMD EPYC, Intel Xeon).", "single points in HSE06, DD-PBE0, HISS, with the search for lower states, in our DFT code, 3 runs (156 atoms): 48 to 96 s each on one H100.", "HSE06 relaxation and single point, in our DFT code, 3 runs (156 atoms): 32 to 80 s each on one H100.", "r²SCAN force constants by finite differences, in our DFT code, 3 runs (156 atoms): 170 to 366 s each on 8 vCPUs (AMD EPYC, Intel Xeon).", "the molecule N₂ in each method, with its modes, in our DFT code (2 atoms): 270 s on 8 vCPUs (AMD EPYC).", "the molecule O₂ in each method, in our DFT code (2 atoms): 65 s on one H200.", "rough r²SCAN relaxations of a search, in our DFT code (156 atoms): 7 s on one H200.", "r²SCAN relaxation and single point, in our DFT code (156 atoms): 11 s on one H200.", "single points in HSE06, DD-PBE0, HISS, with the search for lower states, in our DFT code (156 atoms): 33 s on one H200.", "HSE06 relaxation and single point, in our DFT code (156 atoms): 19 s on one H200.", "single points in r²SCAN, HSE06, DD-PBE0, HISS, with the search for lower states, in our DFT code (156 atoms): 95 s on one H200.", "single points in HSE06, with the search for lower states, in our DFT code (156 atoms): 31 s on one H200."]}